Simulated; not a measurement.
{"series": "Sb on Hf's site in different crystals", "what_changes": "the host, in order of its band gap", "about": "These values are gathered from the members' own records, and the series may have further members that aren't given here. A pair of members is compared in the methods that have both. The methods disagree on it if two put it in opposite orders, each by more than any stated margin, and it's otherwise too close to tell if one is within that margin. Signs are counted likewise. A percentage is null where the mean size is within the margin. Agreement between methods doesn't show that they're right.", "quantities": [{"quantity": "the donor level, at which it stops being positive, in eV below the conduction-band bottom", "methods_and_checks": ["Each member is one guest atom in a supercell at one k-point, corrected for the cell's size, and usually by a larger cell in r²SCAN, which in narrow gaps has four. With VASP its structures were searched for in PBEsol and relaxed in r²SCAN, with rVV10 where that is named. The hybrids HSE06 and DD-RSH-CAM, in our DFT code, start mainly from those and from each other's, and r²SCAN's levels are set against HSE06's band edges, so the three aren't independent. Spin–orbit coupling is left out. Where an element has several sites, members may be on different ones. A value that isn't settled is left out, and the members' own records have further doubts. On 104 measured levels r²SCAN was 14% of the gap off on average, which passed our mark. It missed on 3d metals on a site and in Ge. On 105 measured levels HSE06 was 13% of the gap off on average, which passed our mark. It missed on 3d metals on a site, on interstitials and in Ge. On 98 measured levels DD-RSH-CAM was 16% of the gap off on average, which passed our mark. It missed on 3d metals on a site, on interstitials, in Ge, on single acceptors, on interstitial hydrogen and on 3d metals. The tests of the method as it's run here weren't blind: the calculation, and our rules for which values count, were refined after results on those cases had been seen, though nothing was fitted to them. In earlier blind tests against measurement, all three passed our mark on hydrogen and missed it on single donors, and r²SCAN passed it on 3d metals and missed it on single acceptors. A level in the gap is never negative, so the tally of signs says nothing here."], "members": [{"member": "HfZrO4 (Cmmm)", "note": "It is (+1/−1) in each method.", "r²SCAN": 1.94, "HSE06": 1.89, "DD-RSH-CAM": 2.21}, {"member": "HfZrO4 (P-1)", "note": "It is (+1/−1) in each method.", "r²SCAN": 2.24, "HSE06": 2.26, "DD-RSH-CAM": 2.61}, {"member": "HfZrO4 (P2_1)", "note": "It is (+1/−1) in each method.", "r²SCAN": 2.51, "HSE06": 2.47, "DD-RSH-CAM": 2.73}, {"member": "HfSiO4 (I4_1/amd)", "note": "It is (+1/−1) in HSE06 and DD-RSH-CAM. It rests on a trapped carrier's orbital in r²SCAN. It was also given starting structures that our other runs suggested, which other members may have lacked.", "r²SCAN": 4.11, "HSE06": 4.03, "DD-RSH-CAM": 4.64}], "agreement": {"margin": 0.05, "all methods": {"on_each_member's_sign": {"agree": 4, "disagree": 0}, "on_each_pair's_order": {"agree": 6, "disagree": 0}}, "HSE06 against r²SCAN": {"on_each_member's_sign": {"agree": 4, "disagree": 0}, "on_each_pair's_order": {"agree": 6, "disagree": 0}, "mean_difference": -0.0375, "mean_absolute_difference_as_percent_of_the_mean_size": 1.8, "mean_absolute_difference_in_changes_between_members_as_percent_of_their_mean_size": 4.6}, "DD-RSH-CAM against r²SCAN": {"on_each_member's_sign": {"agree": 4, "disagree": 0}, "on_each_pair's_order": {"agree": 6, "disagree": 0}, "mean_difference": 0.347, "mean_absolute_difference_as_percent_of_the_mean_size": 12.9, "mean_absolute_difference_in_changes_between_members_as_percent_of_their_mean_size": 15.2}}}, {"quantity": "the acceptor level, at which it turns negative, in eV above the valence-band top", "methods_and_checks": ["Each member is one guest atom in a supercell at one k-point, corrected for the cell's size, and usually by a larger cell in r²SCAN, which in narrow gaps has four. With VASP its structures were searched for in PBEsol and relaxed in r²SCAN, with rVV10 where that is named. The hybrids HSE06 and DD-RSH-CAM, in our DFT code, start mainly from those and from each other's, and r²SCAN's levels are set against HSE06's band edges, so the three aren't independent. Spin–orbit coupling is left out. Where an element has several sites, members may be on different ones. A value that isn't settled is left out, and the members' own records have further doubts. On 104 measured levels r²SCAN was 14% of the gap off on average, which passed our mark. It missed on 3d metals on a site and in Ge. On 105 measured levels HSE06 was 13% of the gap off on average, which passed our mark. It missed on 3d metals on a site, on interstitials and in Ge. On 98 measured levels DD-RSH-CAM was 16% of the gap off on average, which passed our mark. It missed on 3d metals on a site, on interstitials, in Ge, on single acceptors, on interstitial hydrogen and on 3d metals. The tests of the method as it's run here weren't blind: the calculation, and our rules for which values count, were refined after results on those cases had been seen, though nothing was fitted to them. In earlier blind tests against measurement, all three passed our mark on hydrogen and missed it on single donors, and r²SCAN passed it on 3d metals and missed it on single acceptors. A level in the gap is never negative, so the tally of signs says nothing here."], "members": [{"member": "HfZrO4 (Cmmm)", "note": "It is (+1/−1) in each method.", "r²SCAN": 3.35, "HSE06": 3.46, "DD-RSH-CAM": 4.32}, {"member": "HfZrO4 (P-1)", "note": "It is (+1/−1) in each method.", "r²SCAN": 3.14, "HSE06": 3.19, "DD-RSH-CAM": 3.92}, {"member": "HfZrO4 (P2_1)", "note": "It is (+1/−1) in each method.", "r²SCAN": 3.19, "HSE06": 3.26, "DD-RSH-CAM": 3.99}, {"member": "HfSiO4 (I4_1/amd)", "note": "It is (+1/−1) in HSE06 and DD-RSH-CAM. It rests on a trapped carrier's orbital in r²SCAN. It was also given starting structures that our other runs suggested, which other members may have lacked.", "r²SCAN": 3.27, "HSE06": 3.22, "DD-RSH-CAM": 4.26}], "agreement": {"margin": 0.05, "all methods": {"on_each_member's_sign": {"agree": 4, "disagree": 0}, "on_each_pair's_order": {"agree": 3, "disagree": 0, "too_close_to_tell": 3}}, "HSE06 against r²SCAN": {"on_each_member's_sign": {"agree": 4, "disagree": 0}, "on_each_pair's_order": {"agree": 3, "disagree": 0, "too_close_to_tell": 3}, "mean_difference": 0.045, "mean_absolute_difference_as_percent_of_the_mean_size": 2.2, "mean_absolute_difference_in_changes_between_members_as_percent_of_their_mean_size": 70.4}, "DD-RSH-CAM against r²SCAN": {"on_each_member's_sign": {"agree": 4, "disagree": 0}, "on_each_pair's_order": {"agree": 5, "disagree": 0, "too_close_to_tell": 1}, "mean_difference": 0.885, "mean_absolute_difference_as_percent_of_the_mean_size": 27.3, "mean_absolute_difference_in_changes_between_members_as_percent_of_their_mean_size": 112.7}}}, {"quantity": "formation energy from the elements at 0 K, with the Fermi level in mid-gap, in eV", "methods_and_checks": ["The guest comes from its element at 0 K, and any atom that it replaces returns to its own, so no compound limits their chemical potentials. The Fermi level is in the middle of HSE06's gap, and each method has its own lowest charge there. The elements have r²SCAN's structures and magnetic orders in each method, but for weak moments and moves worth under 0.05 eV, and any change that r²SCAN found in a larger supercell is added in each. Unless it's noted otherwise, the r²SCAN and rev-vdW-DF2 values are VASP's, shifted by our DFT code's difference from it on single points in r²SCAN. The HSE06 value comes from the same code and supercells as its levels, with no dispersion forces. The rev-vdW-DF2 value comes from single points in VASP on r²SCAN's structures and spins, at each charge within 0.5 eV of the lowest in r²SCAN. HSE06's and rev-vdW-DF2's formation energies haven't been checked against measurements."], "members": [{"member": "HfZrO4 (Cmmm)", "note": "HSE06's value rests on elemental Hf, and a hybrid is poorly suited to a metal with partly filled d bands. The shift of VASP's values is 0.20 eV downwards.", "r²SCAN": 6.77, "HSE06": 6.76, "rev-vdW-DF2": 6.67}, {"member": "HfZrO4 (P-1)", "note": "HSE06's value rests on elemental Hf, and a hybrid is poorly suited to a metal with partly filled d bands.", "r²SCAN": 7.53, "HSE06": 7.5, "rev-vdW-DF2": 7.37}, {"member": "HfZrO4 (P2_1)", "note": "HSE06's value rests on elemental Hf, and a hybrid is poorly suited to a metal with partly filled d bands.", "r²SCAN": 7.59, "HSE06": 7.51, "rev-vdW-DF2": 7.43}, {"member": "HfSiO4 (I4_1/amd)", "note": "HSE06's value rests on elemental Hf, and a hybrid is poorly suited to a metal with partly filled d bands. It was also given starting structures that our other runs suggested, which other members may have lacked.", "r²SCAN": 8.77, "HSE06": 8.69, "rev-vdW-DF2": 8.12}], "agreement": {"margin": 0.1, "all methods": {"on_each_member's_sign": {"agree": 4, "disagree": 0}, "on_each_pair's_order": {"agree": 5, "disagree": 0, "too_close_to_tell": 1}}, "HSE06 against r²SCAN": {"on_each_member's_sign": {"agree": 4, "disagree": 0}, "on_each_pair's_order": {"agree": 5, "disagree": 0, "too_close_to_tell": 1}, "mean_difference": -0.05, "mean_absolute_difference_as_percent_of_the_mean_size": 0.7, "mean_absolute_difference_in_changes_between_members_as_percent_of_their_mean_size": 4.3}, "rev-vdW-DF2 against r²SCAN": {"on_each_member's_sign": {"agree": 4, "disagree": 0}, "on_each_pair's_order": {"agree": 5, "disagree": 0, "too_close_to_tell": 1}, "mean_difference": -0.268, "mean_absolute_difference_as_percent_of_the_mean_size": 3.5, "mean_absolute_difference_in_changes_between_members_as_percent_of_their_mean_size": 27.2}}}]}